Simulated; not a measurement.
{"formula": "LaSi3N5", "space_group": "P2_12_12_1", "property": "piezoelectric response", "method": {"name": "r²SCAN, from the Berry phases and stresses of strained cells, the Born charges and the vibrations at Γ, at 0 K", "program": "dft", "known_error": "In our tests of r²SCAN on three crystals like wurtzite, d₃₃ was 2 to 20% from the measured one, and a soft crystal's coefficients, or those whose electrons' and atoms' parts largely cancel, can be much further off."}, "notes": ["The coefficients are the independent ones of one domain, in Voigt's notation, with x along a and y in the plane of a and b. e is for a held strain, and d for a free crystal.", "The remaining notes are on the crystal's structure and ground state.", "The gap in r²SCAN is typically 20 to 30% too narrow, by our tests."], "values": {"largest_longitudinal_e_C_per_m2": 0.44, "largest_longitudinal_d_pC_per_N": 2.1, "largest_shear_d_pC_per_N": 4.8, "size_of_hydrostatic_d_pC_per_N": 0.0, "largest_longitudinal_g_mV_m_per_N": 15.9, "largest_thickness_coupling_k2_percent": 0.4, "largest_shear_thickness_coupling_k2_percent": 1.4, "largest_clamped_film_e31f_C_per_m2": 0.5, "largest_harvesting_figure_GPa": 1.8, "e_C_per_m2": {"e14": 0.5, "e25": 0.37, "e36": 0.27}, "d_pC_per_N": {"d14": 4.8, "d25": 3.7, "d36": 2.2}, "elastic_constants_GPa": {"C11": 352, "C12": 117, "C13": 117, "C22": 349, "C23": 119, "C33": 228, "C44": 103, "C55": 99.0, "C66": 127}}, "structure": {"cell": {"a": 4.813, "b": 7.849, "c": 11.308}, "sites": [["La", "4a", 0.0033, 0.0592, 0.1686], ["Si", "4a", 0.0092, 0.1624, 0.8404], ["Si", "4a", 0.0194, 0.2935, 0.5834], ["Si", "4a", 0.0184, 0.4676, 0.0414], ["N", "4a", 0.0387, 0.3421, 0.9218], ["N", "4a", 0.158, 0.2071, 0.7068], ["N", "4a", 0.1673, 0.3896, 0.1667], ["N", "4a", 0.1793, 0.9826, 0.9081], ["N", "4a", 0.1963, 0.6517, 0.9924]], "relaxed_in": "r²SCAN", "starting_structure": "a calculated one from the Materials Project"}, "ground_state": {"method": "r²SCAN", "program": "dft", "energy_above_hull_meV_per_atom": 0, "magnetic_order": "none"}, "notes_on_the_results": {"notes": ["The longitudinal e is largest in size along (x, y, z) = (0.58, 0.58, 0.58), at +0.44 C/m². Of that, +0.27 comes from the electrons with the atoms held, and +0.17 from the atoms' shifts, to which the vibration at 138 cm⁻¹ (47% La, 30% N and 23% Si, by kinetic energy) gives +0.19.", "A plate's most nearly longitudinal thickness vibration has a coupling k² of up to 0.4%, with the plate's normal along (x, y, z) = (0.54, 0.54, 0.64). Along it, the static permittivity with the cell held is 14.3, and the stiffness against stretching is 319 GPa. A shear thickness vibration's k² is up to 1.4%, with the normal along (x, y, z) = (0.71, 0.71, 0.00). Its motion is along (x, y, z) = (0.00, 0.00, 1.00), with an e of 0.43 C/m² in size and a stiffness at zero field of 101 GPa. The static permittivity along that normal is 15.0.", "In a film that its substrate holds in the plane, the transverse coefficient e₃₁,f, which is the charge on its faces for a stretch in the plane, is up to 0.50 C/m² in size, with the film's normal along a. With that normal, e₃₁,f is −0.50 C/m² for a stretch along (x, y, z) = (0.00, 0.71, −0.71), against +0.50 for one across that. Of the −0.50, −0.25 comes from the electrons with the atoms held, and −0.25 from the atoms' shifts, to which the vibration at 117 cm⁻¹ (55% La, 33% N and 12% Si, by kinetic energy) gives −0.34. The harvesting figure e₃₁,f²/ε is up to 1.8 GPa, with the normal along (x, y, z) = (0.88, 0.30, 0.36), where the film's relative permittivity is 15.3.", "In size, the largest longitudinal d is 2.1 pC/N, along (x, y, z) = (0.58, 0.58, 0.58). The largest voltage coefficient g of a plate with electrodes on its faces, which is d over the free crystal's permittivity, both along its normal, is 15.9 mV m/N, along (x, y, z) = (0.57, 0.57, 0.59). The largest shear coefficient of any cut is 4.8 pC/N in size, with the field along a, and the shear in the plane normal to the field. The crystal isn't polar, so an equal pressure on all sides gives no polarisation."]}, "run_times": {"this_property": ["r²SCAN DFPT Γ-point phonons, permittivity and Born charges with their ground state (36 atoms, 24 k-points, further k-points of its own for the field's response): 2.1 min on 16 vCPUs (AMD EPYC).", "r²SCAN single point with Berry-phase polarisation, 7 runs (36 atoms, 60 k-points): 49 to 78 s each on 16 vCPUs (AMD EPYC), summing to 7.5 min.", "Together these used 2.6 vCPU-hours."]}}